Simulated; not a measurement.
{"reaction": "Zn(OEt)2 → Zn(OEt) + OEt", "what": "Loss of OEt from diethoxozinc as a radical, in the gas", "ligands": {"OEt": "ethoxo"}, "about": "Each species is calculated as one uncharged molecule in vacuum, in its lowest form found, whatever its form in a real solid, liquid or vapour. Molecules are chosen to fill series, and some have never been made.", "series": ["Loss of OEt from M(OEt)2 as a radical, in the gas", "Loss of X from Zn(OEt)X as a radical, in the gas", "Loss of X from ZnX2 as a radical, in the gas", "Loss of OEt from Zn(OEt)Z as a radical, in the gas"], "method": {"program": "The DFT code, in Gaussian basis sets, with all electrons and scalar relativity (X2C).", "structures": "Shapes, conformers and spins were searched with the learned potential OrbMol-v2. The lowest few of each spin were then relaxed in PBE0-D3(BJ), which also gave the harmonic vibrations. That used x2c-TZVPPall on C and H, and the energies' basis on other atoms.", "energies": "Single points on those structures, each with a search for lower electronic states, in x2c-TZVPPall (quadruple zeta from K on) with added diffuse functions, and with no counterpoise correction. Open shells are unrestricted, and so is a singlet where that lowers it. Each species has the spin that is lowest in ωB97M-V, which is the main method. ωB97M(2) is a double hybrid.", "CCSD(T)": "On restricted Hartree–Fock orbitals, in x2c-TZVPPall, plus MP2's change on going to x2c-QZVPPall with added diffuse functions. Hf to Hg instead have cc-pwCVTZ-PP and cc-pwCVQZ-PP, with core potentials. The valence is correlated, with any shells just under it, and the rest is frozen. It isn't extrapolated to a complete basis.", "thermal_terms": "An ideal gas at 1 bar, of rigid rotors with PBE0-D3(BJ)'s unscaled harmonic vibrations. The entropy of modes under about 100 cm⁻¹ is damped by Grimme's formula. Only one conformer counts, so entropies and free energies of floppy molecules are rough. All the methods share these terms, and the spin–orbit shift.", "charges_and_bond_orders": "Intrinsic charges and spin populations come from the DFT code's own form of intrinsic atomic orbitals, and bond orders are Wiberg–Mayer indices in similar orbitals.", "spin_orbit_coupling": "Only degenerate radicals' first-order lowering is counted, from their PBE0 orbitals, or for a free atom from the DFT code's built-in PBE atom."}, "check_against_measurements": "This reaction counts as unchecked, as the check had too few cases like it. On 36 measured main-group bond enthalpies (nearly all to H, halogens or alkyls, and none of them to Ga or In), ωB97M-V is off by a mean of 10 kJ/mol (3.1%), and passes the marks that were set beforehand.", "check_of_the_search": "Of 139 random reactions that were searched again, with 2.5 times the effort and other random starts, 0 of 263 species and 2 of 32 saddles came out over 4 kJ/mol lower. The largest fall in a barrier was 41 kJ/mol (13%). The reaction enthalpies moved by a mean of 0.1 kJ/mol (0.04%). That leaves out 1 whose repeat hadn't ended.", "products_less_reactants": {"enthalpy_at_298_K_kJ_per_mol": {"ωB97M-V": 343.8, "PBE0-D3(BJ)": 326.2, "r²SCAN-D4": 326.4, "ωB97M(2)": 353.5, "CCSD(T)": 367.4}, "agreement": "The 5 values agree on its sign. They span 41 kJ/mol, or 12% of ωB97M-V's.", "its_parts_kJ_per_mol": {"ωB97M-V electronic energy": 358.5, "spin–orbit shift": 0.0, "PBE0-D3(BJ) zero-point energy": -16.2, "heating to 298 K": 1.6}, "PBE0-D3(BJ)_entropy_at_298_K_J_per_mol_K": 190, "ωB97M-V_Gibbs_energy_at_1_bar_kJ_per_mol": {"298 K": 287, "500 K": 246, "700 K": 205}, "D3(BJ)_dispersion's_part_of_PBE0's_value_kJ_per_mol": 8.0}, "the_broken_bond_in_PBE0-D3(BJ)": {"ligand": "OEt", "distances_Å": {"Zn–O": 1.757}, "bond_order": 0.48, "relaxed_force_constant_N_per_m": 357, "ligand's_intrinsic_charge_e": -0.71, "ligand's_Bader_charge_e": -0.61, "electronic_energy_to_part_the_unrelaxed_fragments_kJ_per_mol": 350, "their_relaxation_afterwards_kJ_per_mol": {"the rest": -4, "the ligand": -5}}, "ceilings_on_the_rate": {"method": "A rough ceiling, as no path was searched: the equilibrium constant, times the rate at which the two products would rejoin if every collision of hard spheres 5 Å across did so, and at most kT/h. A barrier to rejoining, a change of spin or the need to line up makes the real rate lower, perhaps by powers of ten. It's the forward rate alone, in the high-pressure limit, so a small molecule at a reactor's pressure can be far slower, and a surface far faster. The rates aren't checked against measurements, and an error of 10 kJ/mol changes one 8-fold at 300 °C. The methods share their entropies, whose error can be tenfold too, and isn't in the spread.", "200 °C": {"log10_of_the_rate_per_s": {"ωB97M-V": -18.0, "PBE0-D3(BJ)": -16.0, "r²SCAN-D4": -16.0, "ωB97M(2)": -19.0, "CCSD(T)": -20.6}, "spread_across_methods_in_powers_of_ten": 4.5, "in_ωB97M-V": {"set_by": "the products' parting", "ΔH_kJ_per_mol": 343, "log10_of_the_prefactor_of_exp(−ΔH/RT)_per_s": 19.9}}, "300 °C": {"log10_of_the_rate_per_s": {"ωB97M-V": -11.3, "PBE0-D3(BJ)": -9.7, "r²SCAN-D4": -9.7, "ωB97M(2)": -12.2, "CCSD(T)": -13.4}, "spread_across_methods_in_powers_of_ten": 3.8, "in_ωB97M-V": {"set_by": "the products' parting", "ΔH_kJ_per_mol": 342, "log10_of_the_prefactor_of_exp(−ΔH/RT)_per_s": 19.9}}, "400 °C": {"log10_of_the_rate_per_s": {"ωB97M-V": -6.6, "PBE0-D3(BJ)": -5.2, "r²SCAN-D4": -5.2, "ωB97M(2)": -7.3, "CCSD(T)": -8.4}, "spread_across_methods_in_powers_of_ten": 3.2, "in_ωB97M-V": {"set_by": "the products' parting", "ΔH_kJ_per_mol": 341, "log10_of_the_prefactor_of_exp(−ΔH/RT)_per_s": 19.9}}}, "species": [{"species": "Zn(OEt)2", "name": "diethoxozinc", "formula": "C4H10O2Zn", "spin": "singlet", "starts_relaxed": {"by the learned potential": 36, "by DFT, until clearly higher": 3}, "in_PBE0-D3(BJ)": {"bonds_to_the_centre": [{"ligand": "OEt", "count": 2, "distances_Å": {"Zn–O": 1.757}, "bond_order": 0.48, "relaxed_force_constant_N_per_m": 357, "ligand's_intrinsic_charge_e": -0.71}], "angles_degrees": {"O–Zn–O": [174]}, "centre's_charge_e": {"intrinsic": 1.42, "Bader": 1.22}, "dipole_moment_D": 1.78, "highest_filled_level_eV": -7.35, "orbital_gap_eV": 6.69, "zero_point_energy_kJ_per_mol": 366.5, "entropy_at_298_K_J_per_mol_K": 418, "strongest_harmonic_infrared_bands_[cm⁻¹,km/mol]": [[1161, 296], [1173, 72], [2989, 187], [3031, 80], [3093, 90]], "atoms_Å": "Zn 0.000 0.000 0.000; C 2.891 -0.683 -0.838; C 2.321 -1.507 0.297; O 0.924 -1.439 0.401; H 2.454 -0.987 -1.793; H 2.685 0.383 -0.688; H 3.975 -0.797 -0.907; H 2.787 -1.196 1.243; H 2.586 -2.561 0.147; C -0.637 1.438 -2.656; C -1.550 1.766 -1.493; O -1.026 1.405 -0.243; H -0.476 0.356 -2.733; H -1.066 1.770 -3.605; H 0.335 1.923 -2.533; H -2.524 1.283 -1.649; H -1.734 2.847 -1.471"}}, {"species": "Zn(OEt)", "name": "ethoxozinc", "formula": "C2H5OZn", "spin": "doublet", "⟨S²⟩_in_ωB97M-V": 0.754, "starts_relaxed": {"by the learned potential": 24, "by DFT, until clearly higher": 2}, "in_PBE0-D3(BJ)": {"bonds_to_the_centre": [{"ligand": "OEt", "count": 1, "distances_Å": {"Zn–O": 1.822}, "bond_order": 0.49, "relaxed_force_constant_N_per_m": 233, "ligand's_intrinsic_charge_e": -0.75}], "centre's_charge_e": {"intrinsic": 0.75, "Bader": 0.59}, "centre's_intrinsic_spin_population": 0.74, "dipole_moment_D": 1.4, "highest_filled_level_eV": -6.11, "orbital_gap_eV": 3.06, "zero_point_energy_kJ_per_mol": 181.2, "entropy_at_298_K_J_per_mol_K": 328, "strongest_harmonic_infrared_bands_[cm⁻¹,km/mol]": [[1096, 31], [1139, 86], [1396, 31], [2978, 90], [3097, 50]], "atoms_Å": "Zn 0.000 0.000 0.000; C 1.031 -0.327 -3.110; C 0.623 -1.548 -2.308; O 0.748 -1.379 -0.925; H 0.982 -0.524 -4.184; H 2.050 -0.027 -2.858; H 0.364 0.516 -2.897; H -0.399 -1.843 -2.585; H 1.272 -2.389 -2.585"}}, {"species": "OEt", "name": "ethoxyl radical", "formula": "C2H5O", "smiles": "CC[O]", "spin": "doublet", "⟨S²⟩_in_ωB97M-V": 0.754}], "run_times": ["search over shapes, conformers and spins, with the learned potential OrbMol-v2, 3 runs (8 to 17 atoms): 22 to 85 s each on 4 vCPUs (AMD EPYC).", "PBE0-D3(BJ) relaxations and vibrations, in the DFT code (17 atoms): 247 s on 8 vCPUs (AMD EPYC).", "single points in four functionals, with PBE0's charges and bond orders, in the DFT code (17 atoms): 104 s on 8 vCPUs (AMD EPYC).", "PBE0-D3(BJ) relaxations and vibrations, in the DFT code, 2 runs (8 to 9 atoms): 45 to 114 s each on 4 vCPUs (AMD EPYC).", "single points in four functionals, with PBE0's charges and bond orders, in the DFT code, 2 runs (8 to 9 atoms): 31 to 51 s each on 4 vCPUs (AMD EPYC).", "CCSD(T) in a triple-zeta basis, and MP2 in a quadruple-zeta one, in the DFT code (17 atoms): 390 s on 16 vCPUs (AMD EPYC).", "CCSD(T) in a triple-zeta basis, and MP2 in a quadruple-zeta one, in the DFT code, 2 runs (8 to 9 atoms): 27 to 187 s each on 8 vCPUs (AMD EPYC).", "PBE0-D3(BJ) single points of the two unrelaxed fragments, in the DFT code (9 atoms): 8 s on 4 vCPUs (AMD EPYC)."]}